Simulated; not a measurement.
{"formula": "Mg6Au5", "space_group": "Immm", "property": "plasma frequency and Fermi velocity", "method": {"name": "r²SCAN", "program": "The DFT code and BoltzTraP2 26.3.1", "known_error": "In our tests on 28 metals, its plasma frequencies missed the measured ones by 13% in the median and were mostly too high, most of all in the magnets Fe and FeSn, at 1.7 and 2.6 times the measured."}, "notes": ["BoltzTraP2 interpolated the bands from 2111 irreducible k-points. The sums over the Fermi surface are at 300 K, without spin–orbit coupling. The plasma frequency is Drude's, unscreened. All electrons are taken to have one mean free path λ, which isn't calculated. Correlations that make electrons heavier are left out."], "values": {"plasma_frequency_eV": 6.21, "rms_fermi_velocity_1e5_m_per_s": 9.74, "resistivity_times_mean_free_path_1e-16_ohm_m2": 12.9, "lowest_plasma_frequency_eV": 5.8, "highest_plasma_frequency_eV": 6.46, "resistivity_times_mean_free_path_along_best_axis_1e-16_ohm_m2": 12.0, "resistivity_times_mean_free_path_along_worst_axis_1e-16_ohm_m2": 15.1}, "structure": {"cell": {"a": 4.588, "b": 6.512, "c": 13.722}, "sites": [["Mg", "4g", 0, 0.2554, 0], ["Mg", "8l", 0, 0.2472, 0.3379], ["Au", "2b", 0, 0.5, 0.5], ["Au", "4i", 0, 0, 0.1721], ["Au", "4j", 0.5, 0, 0.3333]], "relaxed_in": "r²SCAN", "starting_structure": "a calculated one from the Alexandria database"}, "ground_state": {"method": "r²SCAN", "program": "dft", "energy_above_hull_meV_per_atom": 19, "magnetic_order": "none"}, "notes_on_the_results": {"notes": ["The plasma frequency is 6.46 eV along a, 6.34 along b and 5.80 along c, with a root mean square of 6.21. On their own k-mesh, these sums have 0.29 states per eV and atom at the Fermi level.", "The resistivity times λ is 12.0 × 10⁻¹⁶ Ω m² along a, 12.1 along b and 15.1 along c, with a harmonic mean of 12.9.", "The remaining notes are on the crystal's structure and ground state.", "The crystal's relaxation began in space group C2/m with 11 atoms in the primitive cell, and ended within 0.03 Å of the higher symmetry of space group Immm."]}, "run_times": {"this_property": ["r²SCAN single point with band energies, 8 runs (11 atoms, 224 k-points): from 13 s (bands at 104 k-points) to 32 s (bands at 1,056 k-points) on 16 vCPUs (AMD EPYC), summing to 3.0 min.", "BoltzTraP2, band interpolation and Boltzmann transport, 4 runs (11 atoms, 7 bands): from 16 s (104 irreducible k-points) to 34 s (2,111 irreducible k-points) on 4 vCPUs (Intel Xeon), summing to 86 s.", "Together these used 53 vCPU-minutes."]}}